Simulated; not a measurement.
{"property": "how strain changes a hop's barrier", "host": "wurtzite ZnO", "formula": "ZnO", "defect": "an interstitial C", "symbol": "C_i", "method": "Plane-wave PAW DFT in our DFT code, in a supercell of 140 sites with one k-point away from Γ, Gaussian smearing of 0.01 eV and no symmetry, at 0 K and without vibrations, dispersion or spin–orbit coupling. The starts are the lowest form and the highest saddle of the lowest path for long-range travel that a search with elastic bands had found in r²SCAN, without strain and with an older build. r²SCAN relaxed the atoms to 0.005 eV/Å without strain, and to 0.01 at each strain of the series. The saddle, to twice those forces, came from a minimum-mode search that tested its curvature and order once but not its ends, and was mostly followed by relaxations across that mode and our own Newton steps along it. HSE06 and PBEsol each moved the atoms again, without strain. Each method has its own lattice and elastic constants, and its cutoff's middle is 570 eV in r²SCAN, 510 eV in HSE06 and 510 eV in PBEsol. Each relaxed cell was searched for lower electronic states. A strained one starts from the unstrained structure and magnetic order, so another form may come lower under strain. Dipoles come from the stress less the perfect supercell's, averaged over the defect's own symmetry. Charged formation energies have Kumagai and Oba's correction, with r²SCAN's static permittivity and its slope in the strain. Their dipoles take the band edge's own slope, in place of the program's estimated offset. A barrier is a plain difference of energies.", "known_error": "This kind missed its check against measurements. The main methods missed five measured migration volumes, all small, by 93% of their mean size on average. Only one was in a host with a gap, germanium, where r²SCAN has the right sign but over twice the size. No saddle's anisotropy was checked. A migration volume can depend on the supercell's size, mostly in oxides and Ge. In r²SCAN a larger supercell changed 13 of 77 migration volumes by over 10% and 0.5 Å³, with a median of 19% among those. Ten of them were among the 32 in oxides, and two among the five in Ge.", "definitions": "Strain and stress are positive in tension. The conventional cell's a lies along x and its b in the plane of x and y, and tensors are listed as xx, yy, zz, yz, xz and xy. The elastic dipole is minus the formation energy's slope in the strain, with the atoms' chemical potentials fixed. The relaxation volume is that energy's slope in the pressure, where 1 Å³ is 6.24 meV/GPa. It's the crystal's change of volume at a fixed number of sites. An atom's listed neighbours are only its nearest, and may leave out bonds that are over about a tenth longer. A charged defect's values depend on where its electrons go, and have the Fermi level tied to the valence band's top unless they name the conduction band. Where a strain splits either edge, dipoles and slopes take its mean. The barrier is the saddle's energy over the lowest form's, which needn't lie beside it, and leaves out the defect's formation. The migration dipole is the saddle's less the mean over the lowest form's orientations, and a positive migration volume means that pressure raises the barrier. Under biaxial strain the crystal is a film on the named plane with a free face, and under uniaxial stress a bar along the named direction with free sides, both by linear elasticity. Slopes are for the printed orientation under each equivalent plane or direction. The series takes at each sign the one that lowers the energy most, as if the defect could turn, and does so for the form and the saddle separately, so it gives the easiest copy of this hop, which needn't be enough for long-range travel. The barrier's slopes hold only while a strain splits the lowest form's orientations by less than kT.", "notes": ["Another saddle on the path lay within 0.15 eV of this one, and could become the highest under strain.", "Another form lay within 0.15 eV of the lowest, and could fall below it under strain.", "Another path's top lay within 0.15 eV of this saddle, and could come lower under strain.", "This charge needn't be the stable one at a given Fermi level.", "Without strain, one such path runs only within one plane, or any equivalent one, and the search found none as low that spreads further."], "host_crystal": {"space_group": "P6_3mc", "a_b_c_Å": {"r²SCAN": [3.236, 3.236, 5.211], "HSE06": [3.249, 3.249, 5.221], "PBEsol": [3.23, 3.23, 5.213]}, "volume_per_atom_Å3": {"r²SCAN": 11.81, "HSE06": 11.94, "PBEsol": 11.77}, "bulk_modulus_GPa": {"r²SCAN": 150, "HSE06": 145, "PBEsol": 145}, "elastic_constants_in_r²SCAN_GPa": {"C11": 210, "C12": 130, "C13": 113, "C33": 222, "C44": 38, "C66": 40}, "band_gap_eV": {"r²SCAN": 1.26, "HSE06": 2.52, "PBEsol": 0.72}, "gap_under_pressure_meV_per_GPa": {"r²SCAN": 10.3, "HSE06": 16.1, "PBEsol": 9.9}}, "lowest_form": {"charge": 4, "net_spin_μB": 0, "structure_in_r²SCAN": {"point_group_within_0.1_Å": "3m", "in_words": "One C lies between the sites, with 3 O at 1.29 Å. One O has 1 C at 1.29 Å, and lies 0.59 Å from a site of O, which in the perfect crystal has 4 neighbours at a mean 1.97 Å. The host's other largest moves are O by 0.58 Å, O by 0.58 Å, Zn by 0.52 Å and Zn by 0.50 Å.", "nearest_atoms_Å": ["O 0.00 -0.65 0.02", "C 0.00 0.65 -0.02", "O 1.12 1.29 0.01", "O -1.12 1.29 0.01", "Zn -2.00 -0.52 0.94", "Zn 0.00 2.96 0.94"]}, "Bader_charges_and_volumes_in_r²SCAN": "C +2.31 e and 3.0 Å³; O -1.28 e and 13.1 Å³; the perfect host's O -1.29 e and 13.1 Å³; the perfect host's Zn +1.29 e and 10.5 Å³", "elastic_dipole_eV": {"r²SCAN": [37.4, 37.4, 34.7, 0.0, 0.0, 0.0], "HSE06": [36.9, 36.9, 33.3, 0.0, 0.0, 0.0], "PBEsol": [36.6, 36.6, 33.6, 0.0, 0.0, 0.0]}, "relaxation_volume_Å3": {"r²SCAN": 38.9, "HSE06": 39.3, "PBEsol": 39.2}, "relaxation_volume_with_the_Fermi_level_at_the_conduction_band_Å3": {"r²SCAN": 45.5, "HSE06": 49.7, "PBEsol": 45.5}}, "saddle": {"charge": 4, "net_spin_μB": 0, "structure_in_r²SCAN": {"point_group_within_0.1_Å": "m", "in_words": "One C lies between the sites, with 3 O at 1.33 to 1.36 Å. One Zn has 2 O at 1.84 Å and 2 O at 2.11 Å, and lies 0.82 Å from a site of Zn, which in the perfect crystal has 4 neighbours at a mean 1.97 Å. One O lies between the sites, with 1 C at 1.36 Å. A site of O, which in the perfect crystal has 4 neighbours at a mean 1.97 Å, is empty, with 4 Zn at 2.17 to 2.40 Å from its middle. The host's other largest moves are O by 0.75 Å, Zn by 0.56 Å, Zn by 0.56 Å and O by 0.50 Å.", "nearest_atoms_Å": ["Zn 0.00 -2.39 1.05", "C 0.00 -0.47 -0.43", "O 0.00 0.89 -0.54", "O 1.15 -0.93 0.07", "O -1.15 -0.93 0.07", "O 0.00 -3.86 -0.06", "O 0.00 -1.86 2.82", "O 0.00 -1.38 -2.04", "Zn 0.00 1.90 -2.39", "Zn -1.79 0.99 0.65", "Zn 1.79 0.99 0.65", "Zn 0.00 4.24 0.71", "Zn -1.73 -0.79 -2.62", "Zn 1.73 -0.79 -2.62"]}, "Bader_charges_and_volumes_in_r²SCAN": "C +2.10 e and 2.7 Å³; Zn +1.28 e and 10.4 Å³; O -1.24 e and 12.6 Å³", "elastic_dipole_eV": {"r²SCAN": [34.7, 33.5, 33.8, -2.8, 0.0, 0.0], "HSE06": [34.3, 33.0, 33.2, -3.1, 0.0, 0.0], "PBEsol": [34.3, 32.8, 33.2, -2.7, 0.0, 0.0]}, "relaxation_volume_Å3": {"r²SCAN": 36.2, "HSE06": 37.0, "PBEsol": 36.8}, "relaxation_volume_with_the_Fermi_level_at_the_conduction_band_Å3": {"r²SCAN": 42.8, "HSE06": 47.3, "PBEsol": 43.1}}, "hop": {"largest_moves_between_its_ends": "O by (0.0, 0.8, 0.8) Å", "barrier_eV": {"r²SCAN": 1.59, "HSE06": 1.64, "PBEsol": 1.42}, "migration_dipole_eV": {"r²SCAN": [-2.6, -3.8, -0.7, -2.8, 0.0, 0.0], "HSE06": [-2.4, -3.7, 0.1, -3.1, 0.0, 0.0], "PBEsol": [-2.2, -3.6, -0.3, -2.7, 0.0, 0.0]}, "migration_volume_Å3": {"r²SCAN": -2.5, "HSE06": -2.1, "PBEsol": -2.2}, "slopes_of_the_barrier": {"meV_per_%_of_biaxial_strain": {"(0 0 1)": {"r²SCAN": 56, "HSE06": 62, "PBEsol": 55}}, "meV_per_%_of_strain_under_uniaxial_stress": {"[1 0 0]": {"r²SCAN": 6, "HSE06": 8, "PBEsol": 4}, "[1 1 0], [0 1 0]": {"r²SCAN": 19, "HSE06": 22, "PBEsol": 20}}}, "classical_rates_with_an_assumed_prefactor_of_1e13_per_s": {"at_400_°C": {"log10_of_hops_per_s": {"r²SCAN": 1.1, "HSE06": 0.7, "PBEsol": 2.3}, "factor_at_1_GPa_of_pressure": {"r²SCAN": 1.3, "HSE06": 1.3, "PBEsol": 1.3}, "range_of_the_methods_in_decades": 1.6}}}, "agreement_of_the_methods": "Each of the defect's volumes and slopes has 3 methods. Of the 7 that aren't close to zero, they agree on every sign, and their range is a median 10% of the largest size. With r²SCAN in VASP at 600 eV, on the same lattice, elastic constants and k-points, the migration volume is -2.5 Å³ against -2.5, which differs by 0% of the host's volume per atom. Its dipole's components change by up to 0.1 eV and its principal values by 0.1, of at most 5.4.", "series_in_r²SCAN": {"hydrostatic_pressure": {"volume_change_%": [-1.5, 0.0, 1.5], "pressure_GPa": [2.33, 0.0, -2.17], "lowest_form": {"mean_distance_from_C_to_its_3_nearest_O_Å": [1.29, 1.29, 1.291]}, "saddle": {"mean_distance_from_C_to_its_3_nearest_O_Å": [1.339, 1.341, 1.343]}, "barrier_eV": [1.55, 1.587, 1.62]}, "biaxial_strain_on_(0 0 1)": {"strain_%": [-2.0, -1.0, 0.0, 1.0, 2.0], "stress_GPa": [-4.6, -2.27, 0.0, 2.19, 4.27], "volume_change_per_unit_strain": 0.98, "lowest_form": {"mean_distance_from_C_to_its_3_nearest_O_Å": [1.291, 1.29, 1.29, 1.29, 1.29]}, "saddle": {"mean_distance_from_C_to_its_3_nearest_O_Å": [1.335, 1.339, 1.341, 1.343, 1.345]}, "barrier_eV": [1.462, 1.528, 1.587, 1.639, 1.682]}, "uniaxial_stress_along_[1 0 0]_unless_another_is_named": {"strain_%": [-1.0, 0.0, 1.0], "stress_GPa": [-1.21, 0.0, 1.18], "volume_change_per_unit_strain": 0.26, "lowest_form": {"mean_distance_from_C_to_its_3_nearest_O_Å": [1.29, 1.29, 1.29]}, "saddle": {"direction": ["[1 1 0]", null, "[1 0 0]"], "mean_distance_from_C_to_its_3_nearest_O_Å": [1.341, 1.341, 1.342]}, "barrier_eV": [1.569, 1.587, 1.592]}}, "run_times": ["r²SCAN relaxation and search for lower states of the perfect supercell, in our DFT code (140 atoms): 112 s on 8 vCPUs (AMD EPYC).", "r²SCAN relaxation and search for lower states, in our DFT code (141 atoms): 186 s on 8 vCPUs (AMD EPYC).", "r²SCAN relaxations and searches for lower states under strain of the perfect supercell, in our DFT code, 4 runs (140 atoms): 156 to 310 s each on 8 vCPUs (AMD EPYC).", "r²SCAN relaxations and searches for lower states under strain, in our DFT code (141 atoms): 1,109 s on 8 vCPUs (AMD EPYC).", "r²SCAN saddle search and search for lower states, in our DFT code (141 atoms): 1,056 s on 8 vCPUs (AMD EPYC).", "r²SCAN saddle searches and searches for lower states under strain, in our DFT code (141 atoms): 1,419 s on 8 vCPUs (AMD EPYC).", "HSE06 relaxation and search for lower states of the perfect supercell, in our DFT code (140 atoms): 24 s on one H200.", "HSE06 relaxation and search for lower states, in our DFT code (141 atoms): 30 s on one H200.", "HSE06 saddle search and search for lower states, in our DFT code (141 atoms): 47 s on one H200.", "PBEsol relaxation and search for lower states of the perfect supercell, in our DFT code (140 atoms): 54 s on 8 vCPUs (AMD EPYC).", "PBEsol relaxation and search for lower states, in our DFT code (141 atoms): 119 s on 8 vCPUs (AMD EPYC).", "PBEsol saddle search and search for lower states, in our DFT code (141 atoms): 143 s on 8 vCPUs (AMD EPYC)."]}